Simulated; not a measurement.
{"formula": "CaY2Mg5", "space_group": "I4/mmm", "property": "magnetic moments under pressure", "method": {"name": "r²SCAN, from cells of slightly less and more volume with the shape and atoms relaxed, at 0 K", "program": "dft", "known_error": "In our tests of r²SCAN on three strongly magnetic metals, the net moment's fall with pressure was within 12% of the measured one in two of them, but three times too small in YFe₂, and in 29 crystals whose d ln m/d ln V was 1 or more, another meta-GGA found no magnetic order in half, and typically differed by a factor of two in the rest."}, "caution": "The crystal's structure or ground state is in some doubt; see the notes after the results.", "structure": {"cell": {"a": 5.303, "c": 15.384}, "sites": [["Ca", "2a", 0, 0, 0], ["Y", "4e", 0, 0, 0.2578], ["Mg", "2b", 0, 0, 0.5], ["Mg", "8g", 0, 0.5, 0.1214]], "relaxed_in": "r²SCAN", "starting_structure": "a calculated one from the Alexandria database"}, "values": {"log_moment_slope_with_log_volume": 0.89, "hydrostatic_bulk_modulus_GPa": 36.8}, "ground_state": {"method": "r²SCAN", "program": "dft", "energy_above_hull_meV_per_atom": 51, "magnetic_order": "antiferromagnetic", "kind_of_order_is_decided_in_this_method": false}, "notes_on_the_results": {"notes": ["With 2% less and more volume (steps of 0.02 in ln V), and the shape and atoms relaxed, in the same magnetic order, the pressure changes by +0.76 and −0.71 GPa, which is a bulk modulus of 36.8 GPa. Each 1% of volume changes a by 0.35% and c by 0.31%.", "The integral of the spin density's size, which is 0.13 μB per atom, changes by −1.84% when squeezed and by +1.71% when stretched, so d ln m/d ln V is 0.89.", "The remaining notes are on the crystal's structure and ground state.", "The magnetic order is undecided, since the lowest states are too close to rank with confidence. DFT often gives a metal weak moments that the real one lacks, so this one's may not be real."]}, "run_times": {"this_property": ["r²SCAN relaxation in a fixed cell, 7 runs (16 atoms, 196 k-points, spin-polarised): from 16 s (1 step) to 46 s (3 steps) on 16 vCPUs (AMD EPYC), summing to 3.3 min."]}}